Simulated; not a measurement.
{"formula": "TaFeRuGe", "space_group": "F-43m", "property": "Mössbauer parameters", "of": {"nucleus": "99Ru"}, "method": {"name": "r²SCAN", "program": "dft", "known_error": "In our tests its isomer shifts missed 11 measured ones by 0.06 mm/s on average, of a range of 1.9."}, "notes": ["The parameters are for atoms at rest. Velocities are for the γ ray of 89.4 keV. The coupling is eQVzz, for the excited level's tabulated quadrupole moment Q of +231 mb (Stone, IAEA, INDC(NDS)-0833, 2021).", "The hyperfine field rests on the calculated magnetic order, leaves out its orbital and dipolar parts, which can be as large, and isn't given as a value. In our tests on two oxides, with parallel spins, it was 0.9 and 2.9 times the measured one.", "The isomer shift is against Ru metal, from the density at the nucleus by a straight line that is fitted to the measured shifts of 11 sites. Four of those are complex ions, which we calculated in salts of our own choice. We haven't compared this nucleus's calculated couplings with measured ones.", "Spin–orbit coupling is left out, which can move the gradients at and beside Ta. In our tests it moved some heavy elements' by next to nothing, and Bi's in Bi₂Se₃ by over half.", "The gradients are those of the magnetic state, whose order, uneven filling of the orbitals or slight distortion can give a site a gradient or an asymmetry that the structure's symmetry forbids.", "The remaining notes are on the crystal's structure and ground state.", "r²SCAN puts the magnetic metals Cr, Fe and Co too low in energy beside many of their compounds, so one that has been made can seem unstable, most of all where that element is among its competing phases.", "r²SCAN can give a metal moments that are too large, or that the real one lacks, and can choose the wrong order."], "caution": "The crystal's structure or ground state is in some doubt; see the notes after the results.", "structure": {"cell": {"a": 6.077}, "sites": [["Ta", "4a", 0, 0, 0], ["Fe", "4c", 0.25, 0.25, 0.25], ["Ru", "4d", 0.75, 0.75, 0.75], ["Ge", "4b", 0.5, 0.5, 0.5]], "relaxed_in": "r²SCAN", "starting_structure": "a calculated one from the Open Quantum Materials Database"}, "values": {"sites": {"Ru": {"isomer_shift_mm_per_s": -0.28, "quadrupole_coupling_mm_per_s": -0.05, "Vzz_1e21_V_per_m2": -0.58, "asymmetry": 0, "Vzz_axis": "along ⟨100⟩", "contact_hyperfine_field_T": null}}}, "ground_state": {"method": "r²SCAN", "program": "dft", "energy_above_hull_meV_per_atom": 102, "magnetic_order": "antiferromagnetic"}, "notes_on_the_results": {"notes": ["At Ru the calculation gives a contact hyperfine field of size 12.7 T.", "By Löwdin's projections, Ru's d orbitals hold 7.50 electrons, and dxy + dx²−y² − (dxz + dyz)/2 − dz² is −0.01, with z along the axis of Vzz. These counts move charge from anions to cations, so they compare only between sites with like neighbours, and to about 0.03 electron. A positive imbalance makes Vzz more positive, but uneven p orbitals, which aren't counted, often outweigh it.", "The structure's symmetry would allow no gradient at Ru, but the magnetic order, or a distortion too slight to be shown, breaks that symmetry.", "The remaining notes are on the crystal's structure and ground state.", "In its magnetic order, a distortion strains the crystal by up to 1.2%, which is averaged out in the structure that is given."]}, "run_times": {"this_property": ["r²SCAN single point with electric field gradients, 2 runs (8 atoms, spin-polarised): 81 s (1,694 k-points) and 2.2 min (3,528 k-points) on 16 vCPUs (Intel Xeon).", "r²SCAN single point (8 atoms, 768 k-points, spin-polarised): 3.3 min on 4 vCPUs (Intel Xeon).", "Together these used 70 vCPU-minutes."]}}